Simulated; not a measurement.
{"formula": "Cd5Se4S", "space_group": "P3m1", "property": "band gap under pressure", "method": {"name": "r²SCAN+rVV10, from cells of slightly less and more volume with the shape and atoms relaxed, at 0 K", "program": "dft", "known_error": "In our tests of r²SCAN on nine mostly stiff crystals without moments, the gap's dE/d ln V was on average 1.0 eV from the measured one and its dE/dP 7 meV per GPa, though a soft crystal's error per GPa can be many times that."}, "caution": "The crystal's structure or ground state is in some doubt; see the notes after the results.", "structure": {"cell": {"a": 4.281, "c": 34.916}, "sites": [["Cd", "1a", 0, 0, 0], ["Cd", "1a", 0, 0, 0.1952], ["Cd", "1a", 0, 0, 0.3902], ["Cd", "1a", 0, 0, 0.5934], ["Cd", "1a", 0, 0, 0.7966], ["Cd", "1b", "1/3", "2/3", 0.0934], ["Cd", "1b", "1/3", "2/3", 0.2885], ["Cd", "1b", "1/3", "2/3", 0.4918], ["Cd", "1b", "1/3", "2/3", 0.695], ["Cd", "1b", "1/3", "2/3", 0.8983], ["Se", "1a", 0, 0, 0.1193], ["Se", "1a", 0, 0, 0.3145], ["Se", "1a", 0, 0, 0.5177], ["Se", "1a", 0, 0, 0.7209], ["Se", "1a", 0, 0, 0.9241], ["Se", "1b", "1/3", "2/3", 0.4161], ["Se", "1b", "1/3", "2/3", 0.6193], ["Se", "1b", "1/3", "2/3", 0.8225], ["S", "1b", "1/3", "2/3", 0.0207], ["S", "1b", "1/3", "2/3", 0.2159]], "relaxed_in": "r²SCAN+rVV10", "starting_structure": "a calculated one from the Alexandria database"}, "values": {"gap_slope_with_pressure_meV_per_GPa": 31.9, "gap_slope_with_log_volume_eV": -1.77, "least_direct_gap_slope_with_log_volume_eV": -1.77, "hydrostatic_bulk_modulus_GPa": 55.4}, "ground_state": {"method": "r²SCAN+rVV10", "program": "dft", "energy_above_hull_meV_per_atom": 5, "band_gap_eV": 1.07, "magnetic_order": "none"}, "notes_on_the_results": {"notes": ["With 2% less and more volume (steps of 0.02 in ln V), and the shape and atoms relaxed, the pressure changes by +1.16 and −1.06 GPa, which is a bulk modulus of 55.4 GPa. Each 1% of volume changes a by 0.34% and c by 0.31%.", "The r²SCAN+rVV10 gap changes by +34 meV when squeezed and by −36 meV when stretched, so dE/d ln V is −1.77 eV and dE/dP is 31.9 meV per GPa.", "The gap stays direct, so the least direct gap has nearly the same slope.", "The remaining notes are on the crystal's structure and ground state.", "At its size, the gap in r²SCAN+rVV10 is typically 20 to 40% too narrow, by our tests, and can be under half the real one."]}, "run_times": {"this_property": ["r²SCAN+rVV10 relaxation in a fixed cell, 5 runs (20 atoms, 144 k-points): from 31 s (1 step) to 85 s (5 steps) on 16 vCPUs (AMD EPYC), summing to 4.7 min.", "r²SCAN+rVV10 single point with band energies, 3 runs (20 atoms, 27 k-points, bands at 20 k-points): 19 to 21 s each on 16 vCPUs (AMD EPYC), summing to 59 s.", "Together these used 91 vCPU-minutes."]}}